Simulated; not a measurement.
{"formula": "Ta5Si3", "space_group": "I4/mcm", "property": "surface energy and work function", "of": {"face": "(0 0 1)", "terminations": ["Si, with 2 Ta at 1.19 Å beneath it as cut", "2 Ta, with TaSi2 at 1.78 Å beneath it as cut"]}, "method": {"name": "r²SCAN on a slab", "program": "dft", "known_error": "In our r²SCAN tests, work functions were 0.2 eV too low on average and up to 0.7 (37 faces of 16 crystals), and five elements' mean surface energies within 21% of measurement; compounds' are untested."}, "notes": ["The surface stress is rough: in our test on one face of a metal, it went from 0.8 to 1.9 N/m with the mesh and the thickness.", "The cut breaks 28.2 Ta–Ta (2.85 to 3.21 Å) and 23.5 Ta–Si (2.71 to 2.97 Å) bonds per nm², for the two new faces together.", "The slab's two sides differ, so its energy and stress are their means, and any pair of numbers is in the order of the terminations.", "The slab is bare and stoichiometric. A learned potential (PET-OMat) chose its cut and starting positions, from which r²SCAN relaxed it, with its middle held. A reconstruction may have been missed, and no other thickness was tried.", "The values leave out spin–orbit coupling."], "caution": "The crystal's structure or ground state is in some doubt; see the notes after the results.", "structure": {"cell": {"a": 6.526, "c": 11.865}, "sites": [["Ta", "4c", 0, 0, 0], ["Ta", "16l", 0.1651, 0.6651, 0.1499], ["Si", "4a", 0, 0, 0.25], ["Si", "8h", 0.3703, 0.8703, 0]], "relaxed_in": "r²SCAN", "starting_structure": "a measured one from the Crystallography Open Database", "slab": {"atoms": 32, "thickness_A": 11.9, "surface_cell": {"a": 6.53, "b": 6.53, "gamma": 90.0}}}, "values": {"mean_surface_energy_J_per_m2": 3.01, "work_function_eV": [4.78, 4.24], "mean_tensile_surface_stress_averaged_over_directions_N_per_m": 1.3, "outer_atoms_move_out_from_slab_middle_A": [{"Si": -0.21}, {"Ta": -0.11}]}, "ground_state": {"method": "r²SCAN", "program": "dft", "energy_above_hull_meV_per_atom": 0, "magnetic_order": "none"}, "notes_on_the_results": {"notes": ["Another cut of this face gives 2.96 J/m².", "The remaining notes are on the crystal's structure and ground state.", "Learned potentials relaxed some other structures of this formula and put them higher, and DFT didn't calculate them, so one may still be lower."]}, "run_times": {"this_property": ["The learned potential PET-OMat, screening and relaxations of candidate slabs, 4 runs (at most 112 atoms): from 43 s (1 face) to 2.6 min (13 faces) on 16 vCPUs (AMD EPYC), summing to 5.9 min.", "r²SCAN relaxation in a fixed cell, 5 runs (cell with vacuum): from 93 s (32 atoms, 36 k-points, 5 steps) to 17 min (64 atoms, 20 k-points, 6 steps) on 16 vCPUs (AMD EPYC), summing to 38 min.", "r²SCAN single point, 10 runs: from 23 s (16 atoms, 891 k-points) to 8.4 min (64 atoms, 40 k-points, cell with vacuum) on 16 vCPUs, summing to 23 min.", "Together these used 18 vCPU-hours.", "These runs were for 5 cuts of its faces together."]}}